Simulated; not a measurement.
{"material": "amorphous Ge₂₃Sb₁₂Te₅₆Se₉", "family": "infrared chalcogenide glasses", "design": {"base": "Te", "second": "Sb", "second_percent": 12, "third": "Ge", "third_percent": 23, "fourth": "Se", "fourth_percent": 9}, "nominal_atomic_percent": {"Ge": 23.0, "Sb": 12.0, "Se": 9.0, "Te": 56.0}, "method": "One cell of this glass, which learned potentials quenched from the melt and DFT then relaxed. One cell's values scatter about the glass's. The melts were cooled under a load, which was chosen to bring six trial glasses near their measured densities. So fast a quench leaves more disorder than a real glass has, and the composition may really crystallise or unmix. VASP then calculated the cells in r²SCAN+rVV10 at one k-point, without spin. A cell counts as relaxed if no force is over 0.15 eV/Å. A learned potential proposes how the ions follow a strain or a field, and directions in which it slides are pinned. That can leave one cell's modulus a fifth too high. The moduli are Voigt's averages, an upper bound. Neighbours are counted within 0.4 Å of the sum of their covalent radii but not across four-membered rings, and their means are over the atoms. The mean bond length averages each kind of bond's median. The formation energy is from the elements' crystals and molecules, whose runs had their own cutoff and k-meshes, with no correction. The electrons' responses are plain r²SCAN's. The spectrum is of independent electrons on a finer mesh, with the empty bands raised by HSE06's shift. Tauc's line is fitted where α is 100,000 to 400,000 per cm. The index is at 1550 nm, from that spectrum alone. The index leaves out the defects' absorption, below the Tauc gap or under 0.25 eV in r²SCAN. A nearly gapless cell's index can be a fifth from the others'.", "check_against_measurements": {"summary": "Against measurements on chalcogenide films and glasses, this method's mean error, and its root-mean-square error in a change, were: density 3% low and 4% (32 cases, and 1 with no value); Young's modulus 14% low and 20% (32 cases); index 7% high and 11% (18 cases); dielectric constant κ 4% high and 24% (8 cases, and 2 with no value); Tauc gap 22% low and 29% (27 cases). Over amorphous materials of all sorts, they were 1% high and 2% for 50 bond lengths, and 1% high and 13% for 53 coordination numbers. Between like materials the Tauc gap did no better than predicting no change. There were too few cases to judge dielectric constant κ. No formation energy or thermal conductivity was compared.", "properties": {"density": {"bar": "met", "least_change_taken_as_resolved": "10%"}, "Young's modulus": {"bar": "missed, with an error in a change of 20%, against a bar of 13% and 44% for predicting no change", "least_change_taken_as_resolved": "22%"}, "refractive index": {"bar": "missed, with an error in a change of 11%, against a bar of 3.5% and 22% for predicting no change", "least_change_taken_as_resolved": "13%"}, "mean bond length": {"bar": "missed, with an error in a change of 2.7% among films, against a bar of 2% and 22% for predicting no change", "least_change_taken_as_resolved": "4%"}, "mean coordination number": {"bar": "missed, with an error in a change of 13% (15% among films), against a bar of 10% and 69% for predicting no change", "least_change_taken_as_resolved": "17%"}}, "failed": {"Tauc gap, between like materials": "an error in a change of 29%, against a bar of 9% and 24% for predicting no change"}}, "atoms_in_the_cell": {"Ge": 23, "Sb": 12, "Se": 9, "Te": 56}, "density_g_per_cm3": 5.451, "youngs_modulus_gpa": 22.757, "mean_coordination": 2.8, "mean_bond_length_angstrom": 2.715, "formation_energy_ev_per_atom": 0.005, "refractive_index": 4.373, "tauc_gap_ev": 0.795, "bulk_modulus_gpa": 18.377, "shear_modulus_gpa": 8.796, "hse06_gap_between_levels_at_gamma_ev": 0.872, "failures": ["It gave no response to a field. Its ε∞ was very uneven or far too large, as a level in the gap can make it, and is left out."], "structure_from_the_learned_potential": {"cubic_cell_side_angstrom": 14.824, "positions_angstrom": {"Ge": [[2.254, 2.148, 14.052], [5.448, 6.804, 5.004], [9.664, 4.591, 13.853], [12.602, 6.037, 4.578], [14.239, 3.972, 10.708], [5.792, 12.448, 9.522], [2.862, 11.957, 12.039], [14.423, 13.836, 8.087], [6.988, 2.333, 10.62], [4.532, 10.457, 8.677], [2.481, 11.09, 14.29], [8.397, 5.485, 2.619], [3.634, 10.075, 4.472], [8.186, 5.578, 12.018], [3.89, 0.977, 2.193], [10.444, 11.982, 1.06], [8.606, 11.795, 7.334], [9.791, 14.771, 3.157], [1.402, 6.695, 6.311], [2.935, 4.551, 2.447], [7.526, 11.537, 13.138], [12.854, 12.078, 4.285], [9.626, 3.722, 1.439]], "Sb": [[14.191, 8.643, 14.558], [5.487, 1.906, 4.995], [11.876, 8.989, 7.634], [12.982, 7.183, 12.223], [14.349, 1.46, 11.602], [8.665, 0.539, 12.97], [14.439, 10.637, 10.369], [6.505, 8.629, 11.082], [13.264, 4.465, 0.274], [2.899, 13.645, 6.352], [5.082, 5.363, 8.904], [8.557, 8.066, 5.424]], "Se": [[5.701, 10.101, 13.669], [0.06, 5.435, 12.508], [0.744, 13.097, 11.964], [5.341, 14.508, 3.554], [8.831, 12.656, 2.695], [7.205, 13.581, 14.25], [8.152, 0.286, 10.398], [6.814, 2.447, 12.995], [5.046, 3.068, 2.597]], "Te": [[12.015, 10.269, 2.224], [8.079, 11.494, 10.486], [14.603, 6.53, 1.698], [14.073, 7.934, 9.459], [11.821, 13.939, 14.783], [11.783, 4.7, 6.955], [3.178, 4.473, 14.606], [14.79, 1.699, 0.378], [1.038, 4.411, 8.637], [2.272, 2.025, 11.481], [11.147, 6.584, 14.652], [0.232, 4.745, 4.742], [4.674, 13.714, 11.465], [0.279, 12.412, 14.692], [13.591, 8.512, 5.49], [12.207, 10.515, 12.159], [2.702, 12.224, 3.233], [8.414, 4.303, 9.743], [9.209, 7.899, 11.473], [8.374, 1.459, 1.52], [5.998, 14.313, 7.731], [6.159, 9.928, 3.837], [6.203, 8.542, 8.166], [3.04, 9.691, 10.682], [3.853, 0.17, 14.624], [1.474, 1.459, 3.084], [11.924, 3.423, 2.596], [0.044, 11.155, 2.559], [13.037, 1.008, 9.029], [9.424, 10.203, 14.349], [12.728, 11.908, 8.48], [10.094, 10.459, 5.584], [1.996, 13.866, 9.049], [4.549, 11.27, 1.007], [2.078, 8.551, 13.845], [9.037, 0.964, 5.405], [10.252, 13.965, 7.037], [11.233, 2.91, 12.584], [7.383, 4.852, 4.924], [0.105, 13.927, 5.576], [4.88, 2.51, 9.106], [2.711, 6.192, 10.162], [2.666, 10.446, 6.88], [11.422, 13.186, 12.081], [14.058, 2.826, 6.718], [11.716, 4.348, 10.102], [6.788, 6.045, 0.714], [5.579, 5.967, 12.011], [6.487, 12.221, 5.763], [12.387, 14.534, 3.04], [2.137, 8.033, 3.826], [10.005, 7.47, 3.097], [3.78, 5.052, 6.229], [4.536, 6.85, 2.341], [2.755, 1.684, 5.793], [9.931, 6.861, 7.635]]}}, "structure_relaxed_by_dft": {"cubic_cell_side_angstrom": 14.958, "positions_angstrom": {"Ge": [[2.266, 2.18, 14.189], [5.685, 6.879, 5.071], [9.637, 4.623, 13.928], [12.759, 6.229, 5.343], [14.392, 3.964, 10.822], [5.819, 12.679, 9.543], [2.946, 12.062, 12.088], [14.701, 13.935, 8.083], [6.977, 2.329, 10.781], [4.632, 10.647, 8.612], [2.486, 11.173, 14.332], [8.714, 5.407, 2.742], [3.572, 10.146, 4.54], [8.234, 5.628, 12.023], [3.868, 1.039, 2.212], [10.438, 12.096, 1.017], [8.614, 11.884, 7.399], [9.85, 14.798, 3.204], [1.56, 6.742, 6.344], [3.083, 4.635, 2.475], [7.521, 11.671, 13.214], [12.921, 12.038, 4.188], [9.643, 3.612, 1.323]], "Sb": [[14.301, 8.725, 14.536], [5.522, 1.937, 5.022], [11.81, 9.112, 8.107], [13.117, 7.149, 12.258], [14.443, 1.413, 11.657], [8.661, 0.585, 13.208], [14.607, 10.82, 10.631], [6.592, 8.792, 11.082], [13.334, 4.559, 0.157], [2.924, 13.875, 6.283], [5.093, 5.437, 9.09], [8.949, 8.116, 5.222]], "Se": [[5.709, 10.196, 13.739], [0.127, 5.452, 12.587], [0.778, 13.225, 11.959], [5.253, 14.666, 3.619], [8.862, 12.694, 2.743], [7.305, 13.665, 14.457], [8.124, 0.267, 10.618], [6.79, 2.496, 13.153], [5.142, 3.111, 2.61]], "Te": [[12.002, 10.334, 2.142], [8.072, 11.599, 10.535], [14.66, 6.647, 1.561], [14.178, 8.051, 9.643], [11.915, 14.01, 14.895], [11.777, 4.627, 7.171], [3.326, 4.458, 14.752], [14.934, 1.778, 0.396], [1.002, 4.465, 8.706], [2.229, 2.08, 11.592], [11.121, 6.605, 14.747], [14.946, 4.929, 4.65], [4.775, 13.822, 11.645], [0.24, 12.47, 14.701], [13.629, 8.613, 5.986], [12.227, 10.664, 12.242], [2.615, 12.237, 3.199], [8.453, 4.234, 9.817], [9.304, 7.939, 11.453], [8.35, 1.386, 1.626], [6.201, 14.567, 7.783], [6.117, 10.055, 3.984], [6.28, 8.638, 8.179], [3.191, 9.834, 10.659], [3.816, 0.167, 14.78], [1.431, 1.667, 3.096], [11.987, 3.298, 2.372], [14.937, 11.165, 2.43], [13.246, 0.998, 9.007], [9.443, 10.324, 14.396], [12.997, 12.015, 8.609], [10.287, 10.558, 5.733], [2.13, 14.059, 9.047], [4.514, 11.261, 0.994], [2.051, 8.632, 13.817], [9.143, 0.873, 5.467], [10.375, 14.036, 7.115], [11.266, 2.912, 12.698], [7.549, 4.799, 4.979], [0.146, 13.964, 5.541], [4.859, 2.563, 9.295], [2.642, 6.319, 10.153], [2.633, 10.566, 6.943], [11.413, 13.316, 12.182], [14.108, 2.832, 6.72], [11.83, 4.397, 10.36], [7.394, 6.974, 1.215], [5.657, 6.098, 12.117], [6.451, 12.364, 5.858], [12.443, 14.54, 3.063], [2.169, 8.052, 3.858], [10.899, 6.922, 3.404], [3.885, 5.154, 6.237], [4.752, 6.959, 2.42], [2.75, 1.789, 5.822], [9.885, 6.932, 7.642]]}}, "run_times": ["melt and quench on a learned NEP in LAMMPS, and an anneal on PET-MAD-S 1.6, 6 runs (100 atoms): 937 to 1,016 s each on 4 vCPUs (AMD EPYC).", "r²SCAN+rVV10 relaxation in VASP, 6 runs (100 atoms): 658 to 2,277 s each on 16 vCPUs (AMD EPYC).", "r²SCAN response to a field in VASP, 4 runs (100 atoms): 2,252 to 5,198 s each on 16 vCPUs (AMD EPYC, Intel Xeon).", "r²SCAN+rVV10 force constants in VASP, 4 runs (100 atoms): 640 to 1,099 s each on 16 vCPUs (AMD EPYC, Intel Xeon).", "r²SCAN+rVV10 elastic constants in VASP, 6 runs (100 atoms): 1,075 to 2,416 s each on 16 vCPUs (AMD EPYC, Intel Xeon).", "HSE06 levels in VASP, 4 runs (100 atoms): 202 to 285 s each on 16 vCPUs (AMD EPYC, Intel Xeon).", "r²SCAN optical spectrum in VASP, 4 runs (100 atoms): 668 to 1,116 s each on 16 vCPUs (AMD EPYC, Intel Xeon)."]}